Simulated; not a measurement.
{"formula": "K4B10O15(OH)4", "space_group": "C2/c", "property": "effective masses", "method": {"name": "r²SCAN without spin–orbit coupling or phonons, as the bare bands' conductivity masses, averaged over each edge's carriers at 300 K", "program": "The DFT code and BoltzTraP2 26.3.1", "known_error": "We have no test on bands as narrow as its holes', whose masses depend strongly on the functional, and whose real carriers often hop as small polarons, while in our tests the electrons' masses of 12 semiconductors were 8% off HSE06's."}, "notes": ["A carrier's mass is the harmonic mean over directions.", "The distance to the next band is the least at one k-point, among the states within 0.1 eV of the edge.", "A density-of-states mass gives the effective density of states at 300 K, and can lie under the conductivity mass where a band isn't parabolic.", "Values are capped at 50 mₑ. A heavier mass is only rough, and the interpolation's noise can make it far too light.", "Coordinates of k are in the reciprocal axes of the conventional cell.", "The remaining notes are on the crystal's structure and ground state.", "The gap in r²SCAN is typically 20 to 30% too narrow, by our tests."], "structure": {"cell": {"a": 18.021, "b": 6.852, "c": 13.239, "beta": 95.19}, "sites": [["K", "8f", 0.0611, 0.1333, 0.4326], ["K", "8f", 0.2162, 0.3907, 0.347], ["H", "8f", 0.0625, 0.3428, 0.2239], ["H", "8f", 0.1684, 0.0912, 0.8451], ["B", "8f", 0.036, 0.34, 0.83], ["B", "8f", 0.0828, 0.1569, 0.6879], ["B", "8f", 0.109, 0.3909, 0.9977], ["B", "8f", 0.1303, 0.1645, 0.1453], ["B", "8f", 0.2259, 0.4038, 0.0993], ["O", "4e", 0, 0.5392, 0.25], ["O", "8f", 0.019, 0.2063, 0.6299], ["O", "8f", 0.0731, 0.4598, 0.9104], ["O", "8f", 0.0887, 0.2327, 0.0495], ["O", "8f", 0.0939, 0.2267, 0.233], ["O", "8f", 0.0957, 0.2191, 0.7866], ["O", "8f", 0.136, 0.0474, 0.6455], ["O", "8f", 0.1739, 0.4949, 0.0317], ["O", "8f", 0.2049, 0.0123, 0.8883], ["O", "8f", 0.2089, 0.2414, 0.1503]], "relaxed_in": "r²SCAN", "starting_structure": "a measured one from the Crystallography Open Database"}, "values": {"electron_mass_mₑ": 0.63, "electron_masses_by_direction_mₑ": {"at 21° from [10−1]": 0.58, "along b": 0.62, "at 4° from [101]": 0.71}, "electron_density_of_states_mass_mₑ": 0.62, "effective_density_of_conduction_states_at_300_K_per_cm3": 1.2e+19, "conduction_bottom_at": "Γ", "distance_to_the_next_conduction_band_eV": 0.59, "hole_mass_mₑ": 49, "hole_masses_by_direction_mₑ": {"along b": 19, "at 7° from c": "over 50", "at 7° from the normal to the bc plane": "over 50"}, "hole_density_of_states_mass_mₑ": 17, "effective_density_of_valence_states_at_300_K_per_cm3": 1.8e+21, "valence_top_at": "zone-boundary point k = (1, 0, 0)", "distance_to_the_next_valence_band_eV": 0.0}, "ground_state": {"method": "r²SCAN", "program": "dft", "energy_above_hull_meV_per_atom": 0, "magnetic_order": "none"}, "notes_on_the_results": {"notes": ["The valence band comes within 0.02 eV of its top at Γ too.", "Holes, whose edge lies at the zone-boundary point k = (1, 0, 0): 18.8 mₑ along b, 240 at 7° from c and 260 at 7° from the normal to the bc plane, with a harmonic mean of 49.1. Their band comes within 0.02 eV of that edge at Γ, where the gap counts as direct. Their density-of-states mass, with all bands and valleys, is 17.5 mₑ. At the edge's own wavevector, the next band lies 0.01 eV lower. Among the states within 0.1 eV of the edge, that vertical distance falls to zero."]}, "run_times": {"this_property": ["r²SCAN single point with band energies, 6 runs (74 atoms, 15 k-points): from 23 s (bands at 23 k-points) to 2.1 min (bands at 320 k-points) on 16 vCPUs (AMD EPYC), summing to 7.5 min.", "BoltzTraP2, band interpolation and Boltzmann transport (74 atoms, 12 bands, 321 irreducible k-points): 11 s on 4 vCPUs (AMD EPYC).", "Together these used 2.0 vCPU-hours."]}}